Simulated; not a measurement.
{"formula": "PbMgHg2F8", "space_group": "P2/m", "property": "spin–orbit splittings at the band edges", "method": {"name": "r²SCAN with spin–orbit coupling", "program": "dft", "known_error": "In our tests on 11 semiconductors with no atom heavier than tellurium, r²SCAN's split-off energies were typically 5% under the measured ones (in Carrier and Wei, arXiv:cond-mat/0403409), while its gaps are usually too narrow, and its spin splittings have had only one test against measurement (Sakano et al., arXiv:1205.3005)."}, "notes": ["The bands, and so the gap, were made self-consistent with spin–orbit coupling, with no atom moved.", "The crystal has an inversion, which with time reversal keeps every level twofold, so no band's spins are split.", "Coordinates of k are in the reciprocal axes of the conventional cell.", "The remaining notes are on the crystal's structure and ground state.", "Without spin–orbit coupling, the gap in r²SCAN of a halide of Tl or Pb is typically about 10% too narrow."], "values": {"r²SCAN_gap_without_the_coupling_eV": 2.83, "r²SCAN_gap_with_the_coupling_eV": 2.76, "valence_top_at": "zone-boundary point k = (0.5, 0.5, 0)", "conduction_bottom_at": "zone-boundary point k = (0, 0, 0.5)", "valence_spin_splitting_meV": 0, "valence_spin_splitting_coefficient_α_eV_Å": 0, "conduction_spin_splitting_meV": 0, "conduction_spin_splitting_coefficient_α_eV_Å": 0}, "structure": {"cell": {"a": 4.406, "b": 7.377, "c": 5.352, "beta": 88.6}, "sites": [["Pb", "1a", 0, 0, 0], ["Mg", "1b", 0, 0.5, 0], ["Hg", "2l", 0.5, 0.2663, 0.5], ["F", "2m", 0.4717, 0, 0.7454], ["F", "2n", 0.3688, 0.5, 0.7725], ["F", "4o", 0.1075, 0.2884, 0.2293]], "relaxed_in": "r²SCAN", "starting_structure": "a calculated one from the Alexandria database"}, "ground_state": {"method": "r²SCAN", "program": "dft", "energy_above_hull_meV_per_atom": 65, "magnetic_order": "none"}, "notes_on_the_results": {"notes": ["Without the coupling, neither edge is a threefold level that lies clear of the other bands, so no split-off energy is given."]}, "run_times": {"this_property": ["r²SCAN+SOC single point with band energies (12 atoms, 60 k-points, with a search for the band edges over many further k-points): 15 s on 16 vCPUs (Intel Xeon)."]}}